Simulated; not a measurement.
{"material": "monolayer GaTe on ZrTe₂", "family": "contacts to monolayer semiconductors", "design": {"channel": "GaTe", "contact": "ZrTe2", "face": null}, "system": "monolayer GaTe on ZrTe₂", "channel": "GaTe", "contact": "ZrTe₂", "contact_structure": "1T", "contact_face": "(0001)", "method": "One unstrained sheet on a slab of the contact, relaxed in r²SCAN+rVV10 by our DFT code, with 0.1 eV of Gaussian smearing, from a structure that the learned potential PET-MAD had chosen and relaxed. The free sheet's HSE06 band edges, with spin–orbit shifts from r²SCAN in VASP, are placed by the electrostatic potential at the sheet's innermost atoms. The values are the cells' weighted mean.", "check_against_measurements": {"summary": "Against published spectra of 18 monolayers on clean conductors (such as those of Bruix et al.), hole barriers were 0.20 eV off (root mean square, and 0.64 at worst), and the change from one channel to another 0.13 eV off, while three monolayer transistors' electron barriers (Xing et al. and Liu et al.) were 0.16 to 0.63 eV under the calculated ones. The change from one contact to another is much less sure: in those spectra it was 0.23 eV off, no better than predicting no change (0.20), and in devices, mostly of thicker flakes that were calculated as one sheet, it was 0.34 eV off against 0.42, a gain that rests on one laboratory's series, with only 5 of 14 large calculated changes measured at half their size or more. One more measured contact gave no result, as its relaxation didn't settle. A later comparison, with one spectrum each of MoSSe, WSSe, PtTe₂, phosphorene, arsenene and PbI₂ (such as that of Sakano et al.), was worse: their hole barriers were 0.38 eV off (0.73 for phosphorene), and a change of channel 0.41 eV, against 0.73 for predicting none. Beyond those, only the dichalcogenides of Mo and W, PtSe₂, InSe and GaSe were compared. The other properties, the metallic compounds and most of the other contacts weren't.", "properties": {"electron barrier": {"bar": "missed, with an error of 0.23 eV in a change of contact in spectra, against 0.20 for predicting no change, though it met the bar in devices and, over all the spectra, for a change of channel", "least_change_taken_as_resolved": "0.45 eV"}, "hole barrier": {"bar": "missed, with an error of 0.23 eV in a change of contact in spectra, against 0.20 for predicting no change, though it met the bar in devices and, over all the spectra, for a change of channel", "least_change_taken_as_resolved": "0.45 eV"}}, "failed": {"a barrier's change between two contacts, against spectra": "an error in a change of 0.23 eV, against a bar of 0.40 and 0.20 for predicting no change, though it beat that against devices"}}, "limits": "This is an ideal, clean and static contact to an undoped sheet, unlike a metal that is evaporated straight onto one. The free sheet's edges are moved rigidly, which leaves out the contact's screening of the gap and the mixing of their states. Barriers read from transistors can be far lower. Only pure Fe, Co and Ni have spin, and no charge density wave is looked for, though a contact's free top layer can relax into one. The sheet can shift one thin slab's work function by up to about 0.3 eV.", "definitions": "The electron barrier is the sheet's conduction edge less the Fermi level, and the hole barrier the Fermi level less its valence edge. The spacing is between the two facing planes of atoms. The work of separation parts the two without letting either relax.", "free_sheet": {"structure": "GaSe type", "lattice_A": [4.064, 4.064], "ionisation_energy_eV": 5.626, "electron_affinity_eV": 3.504}, "values": {"electron_barrier_eV": 1.362, "hole_barrier_eV": 0.761, "work_function_of_slab_underside_eV": 5.036, "vacuum_level_change_on_adding_sheet_eV": -0.167, "rigid_work_of_separation_J_per_m2": 0.256, "spacing_between_outer_planes_A": 3.532}, "cells": [{"contact_thickness": "2 layers", "contact_strains": [0.0182, 0.0182], "area_A2": 14.3, "weight": 0.544, "values": {"electron_barrier_eV": 1.403, "hole_barrier_eV": 0.719, "work_function_of_slab_underside_eV": 5.078, "vacuum_level_change_on_adding_sheet_eV": -0.166, "rigid_work_of_separation_J_per_m2": 0.279, "spacing_between_outer_planes_A": 3.374}, "largest_force_eV_per_A": 0.007, "structure_from_learned_potential": {"cell_A": [[4.064, 0.0, 0.0], [-2.032, 3.519, 0.0], [0.0, 0.0, 32.719]], "symbols": ["Ga", "Ga", "Te", "Te", "Te", "Zr", "Te", "Te", "Zr", "Te"], "positions_A": [[2.019, 3.529, 24.442], [2.025, 3.527, 22.013], [2.02, 5.875, 25.72], [2.026, 5.873, 20.755], [0.004, 0.003, 17.33], [2.034, 1.164, 15.592], [0.005, 2.346, 13.859], [0.0, 0.0, 10.47], [2.032, 1.173, 8.737], [0.0, 2.346, 7.0]]}, "structure_after_dft": {"cell_A": [[4.064, 0.0, 0.0], [-2.032, 3.519, 0.0], [0.0, 0.0, 32.719]], "symbols": ["Ga", "Ga", "Te", "Te", "Te", "Zr", "Te", "Te", "Zr", "Te"], "positions_A": [[2.026, 3.524, 24.363], [2.026, 3.524, 21.937], [2.026, 5.871, 25.622], [2.026, 5.87, 20.675], [-0.002, 0.002, 17.301], [2.03, 1.176, 15.564], [-0.002, 2.348, 13.825], [0.0, 0.0, 10.616], [2.032, 1.173, 8.88], [0.0, 2.346, 7.139]]}}, {"contact_thickness": "2 layers", "contact_strains": [-0.0217, -0.0217], "area_A2": 171.63, "weight": 0.456, "values": {"electron_barrier_eV": 1.312, "hole_barrier_eV": 0.81, "work_function_of_slab_underside_eV": 4.986, "vacuum_level_change_on_adding_sheet_eV": -0.167, "rigid_work_of_separation_J_per_m2": 0.229, "spacing_between_outer_planes_A": 3.721}, "largest_force_eV_per_A": 0.004, "structure_from_learned_potential": {"cell_A": [[-0.0, 14.078, 0.0], [-12.192, -7.039, 0.0], [0.0, 0.0, 33.363]], "symbols": ["Ga", "Ga", "Te", "Te", "Ga", "Ga", "Te", "Te", "Ga", "Ga", "Te", "Te", "Ga", "Ga", "Te", "Te", "Ga", "Ga", "Te", "Te", "Ga", "Ga", "Te", "Te", "Ga", "Ga", "Te", "Te", "Ga", "Ga", "Te", "Te", "Ga", "Ga", "Te", "Te", "Ga", "Ga", "Te", "Te", "Ga", "Ga", "Te", "Te", "Ga", "Ga", "Te", "Te", "Te", "Te", "Te", "Te", "Te", "Te", "Te", "Te", "Te", "Te", "Te", "Te", "Te", "Zr", "Zr", "Zr", "Zr", "Zr", "Zr", "Zr", "Zr", "Zr", "Zr", "Zr", "Zr", "Zr", "Te", "Te", "Te", "Te", "Te", "Te", "Te", "Te", "Te", "Te", "Te", "Te", "Te", "Te", "Te", "Te", "Te", "Te", "Te", "Te", "Te", "Te", "Te", "Te", "Te", "Te", "Zr", "Zr", "Zr", "Zr", "Zr", "Zr", "Zr", "Zr", "Zr", "Zr", "Zr", "Zr", "Zr", "Te", "Te", "Te", "Te", "Te", "Te", "Te", "Te", "Te", "Te", "Te", "Te", "Te"], "positions_A": [[-16.811, 4.836, 25.079], [-16.815, 4.829, 22.654], [-16.816, 7.185, 26.35], [-16.809, 7.173, 21.393], [-12.744, 4.842, 25.11], [-12.742, 4.838, 22.691], [-12.746, 7.198, 26.362], [-12.755, 7.183, 21.434], [-14.784, 8.365, 25.087], [-14.794, 8.363, 22.663], [-14.776, 10.713, 26.356], [-14.788, 10.695, 21.378], [-16.808, 11.882, 25.075], [-16.806, 11.881, 22.648], [-16.81, 14.224, 26.357], [-16.789, 14.219, 21.376], [-10.715, 8.369, 25.083], [-10.712, 8.375, 22.659], [-10.71, 10.72, 26.341], [-10.722, 10.708, 21.371], [-12.751, 11.88, 25.066], [-12.751, 11.873, 22.638], [-12.735, 14.223, 26.35], [-12.728, 14.224, 21.392], [-14.774, 15.391, 25.086], [-14.767, 15.38, 22.662], [-14.783, 17.739, 26.362], [-14.76, 17.731, 21.427], [-6.644, 8.357, 25.068], [-6.636, 8.357, 22.64], [-6.657, 10.705, 26.34], [-6.64, 10.694, 21.369], [-8.68, 11.882, 25.05], [-8.678, 11.879, 22.619], [-8.671, 14.222, 26.339], [-8.668, 14.232, 21.364], [-10.705, 15.4, 25.077], [-10.696, 15.393, 22.651], [-10.701, 17.743, 26.361], [-10.702, 17.76, 21.429], [-6.646, 15.406, 25.062], [-6.648, 15.407, 22.634], [-6.643, 17.744, 26.354], [-6.647, 17.763, 21.379], [-8.673, 18.927, 25.087], [-8.666, 18.934, 22.662], [-8.678, 21.275, 26.354], [-8.684, 21.278, 21.396], [0.025, -0.016, 17.612], [-0.912, 3.782, 17.678], [-3.715, 1.09, 17.66], [-6.546, -1.607, 17.675], [-9.357, -4.348, 17.671], [-1.881, 7.6, 17.668], [-4.678, 4.872, 17.704], [-7.505, 2.16, 17.678], [-10.322, -0.543, 17.675], [-2.796, 11.396, 17.618], [-5.616, 8.678, 17.683], [-8.439, 5.932, 17.66], [-11.267, 3.247, 17.617], [-1.545, 1.623, 15.836], [-2.496, 5.402, 15.881], [-5.309, 2.701, 15.876], [-8.131, -0.014, 15.864], [-10.925, -2.726, 15.862], [-3.446, 9.2, 15.845], [-6.24, 6.484, 15.879], [-9.058, 3.763, 15.839], [-11.887, 1.056, 15.841], [-4.379, -1.073, 15.837], [-7.179, -3.792, 15.864], [-9.975, 7.564, 15.833], [-0.621, 11.901, 15.794], [-2.188, -0.527, 14.012], [-3.124, 3.259, 14.05], [-5.942, 0.557, 14.043], [-8.741, -2.17, 14.045], [-11.543, -4.87, 14.03], [-4.058, 7.023, 14.054], [-6.853, 4.33, 14.051], [-9.684, 1.605, 14.034], [-0.313, 5.934, 14.046], [-5.001, 10.832, 14.034], [-7.78, 8.118, 14.044], [-10.598, 5.407, 14.012], [-1.254, 9.723, 14.016], [0.0, 0.0, 10.627], [-0.938, 3.79, 10.627], [-3.751, 1.083, 10.627], [-6.565, -1.624, 10.627], [-9.378, -4.332, 10.627], [-1.876, 7.58, 10.627], [-4.689, 4.873, 10.627], [-7.502, 2.166, 10.627], [-10.316, -0.541, 10.627], [-2.813, 11.37, 10.627], [-5.627, 8.663, 10.627], [-8.44, 5.956, 10.627], [-11.254, 3.249, 10.627], [-1.563, 1.624, 8.815], [-2.501, 5.414, 8.815], [-5.314, 2.707, 8.815], [-8.128, 0.0, 8.815], [-10.941, -2.707, 8.815], [-3.439, 9.205, 8.815], [-6.252, 6.497, 8.815], [-9.066, 3.79, 8.815], [-11.879, 1.083, 8.815], [-4.376, -1.083, 8.815], [-7.19, -3.79, 8.815], [-10.003, 7.58, 8.815], [-0.625, 11.912, 8.815], [-2.188, -0.541, 7.0], [-3.126, 3.249, 7.0], [-5.94, 0.541, 7.0], [-8.753, -2.166, 7.0], [-11.566, -4.873, 7.0], [-4.064, 7.039, 7.0], [-6.877, 4.332, 7.0], [-9.691, 1.624, 7.0], [-0.313, 5.956, 7.0], [-5.002, 10.829, 7.0], [-7.815, 8.122, 7.0], [-10.628, 5.414, 7.0], [-1.25, 9.746, 7.0]]}, "structure_after_dft": {"cell_A": [[-0.0, 14.078, 0.0], [-12.192, -7.039, 0.0], [0.0, 0.0, 33.363]], "symbols": ["Ga", "Ga", "Te", "Te", "Ga", "Ga", "Te", "Te", "Ga", "Ga", "Te", "Te", "Ga", "Ga", "Te", "Te", "Ga", "Ga", "Te", "Te", "Ga", "Ga", "Te", "Te", "Ga", "Ga", "Te", "Te", "Ga", "Ga", "Te", "Te", "Ga", "Ga", "Te", "Te", "Ga", "Ga", "Te", "Te", "Ga", "Ga", "Te", "Te", "Ga", "Ga", "Te", "Te", "Te", "Te", "Te", "Te", "Te", "Te", "Te", "Te", "Te", "Te", "Te", "Te", "Te", "Zr", "Zr", "Zr", "Zr", "Zr", "Zr", "Zr", "Zr", "Zr", "Zr", "Zr", "Zr", "Zr", "Te", "Te", "Te", "Te", "Te", "Te", "Te", "Te", "Te", "Te", "Te", "Te", "Te", "Te", "Te", "Te", "Te", "Te", "Te", "Te", "Te", "Te", "Te", "Te", "Te", "Te", "Zr", "Zr", "Zr", "Zr", "Zr", "Zr", "Zr", "Zr", "Zr", "Zr", "Zr", "Zr", "Zr", "Te", "Te", "Te", "Te", "Te", "Te", "Te", "Te", "Te", "Te", "Te", "Te", "Te"], "positions_A": [[-16.812, 4.834, 25.008], [-16.817, 4.828, 22.582], [-16.818, 7.182, 26.267], [-16.817, 7.173, 21.322], [-12.743, 4.839, 25.038], [-12.742, 4.838, 22.617], [-12.747, 7.197, 26.274], [-12.763, 7.186, 21.363], [-14.788, 8.365, 25.019], [-14.801, 8.366, 22.594], [-14.778, 10.712, 26.274], [-14.792, 10.699, 21.306], [-16.808, 11.88, 25.005], [-16.809, 11.881, 22.576], [-16.811, 14.221, 26.274], [-16.796, 14.218, 21.301], [-10.713, 8.367, 25.012], [-10.715, 8.376, 22.586], [-10.71, 10.718, 26.258], [-10.726, 10.709, 21.298], [-12.75, 11.876, 24.999], [-12.753, 11.871, 22.57], [-12.736, 14.219, 26.267], [-12.73, 14.222, 21.317], [-14.774, 15.385, 25.016], [-14.769, 15.373, 22.59], [-14.783, 17.735, 26.274], [-14.763, 17.726, 21.356], [-6.641, 8.357, 24.999], [-6.635, 8.359, 22.57], [-6.658, 10.704, 26.257], [-6.644, 10.694, 21.295], [-8.68, 11.879, 24.98], [-8.68, 11.879, 22.548], [-8.673, 14.218, 26.256], [-8.672, 14.233, 21.293], [-10.705, 15.396, 25.006], [-10.698, 15.393, 22.579], [-10.7, 17.741, 26.273], [-10.7, 17.762, 21.357], [-6.649, 15.405, 24.997], [-6.653, 15.408, 22.568], [-6.642, 17.742, 26.273], [-6.647, 17.76, 21.303], [-8.669, 18.926, 25.018], [-8.661, 18.936, 22.592], [-8.677, 21.274, 26.268], [-8.685, 21.281, 21.324], [0.017, -0.013, 17.559], [-0.921, 3.782, 17.613], [-3.73, 1.09, 17.598], [-6.559, -1.61, 17.607], [-9.364, -4.345, 17.604], [-1.888, 7.593, 17.604], [-4.687, 4.871, 17.638], [-7.514, 2.158, 17.613], [-10.328, -0.546, 17.608], [-2.81, 11.392, 17.565], [-5.626, 8.675, 17.616], [-8.444, 5.934, 17.598], [-11.273, 3.242, 17.564], [-1.55, 1.628, 15.78], [-2.501, 5.41, 15.816], [-5.315, 2.712, 15.812], [-8.135, -0.001, 15.794], [-10.932, -2.716, 15.794], [-3.445, 9.212, 15.786], [-6.246, 6.495, 15.815], [-9.068, 3.777, 15.781], [-11.891, 1.07, 15.78], [-4.379, -1.065, 15.777], [-7.182, -3.783, 15.795], [-9.984, 7.573, 15.775], [-0.625, 11.911, 15.749], [-2.192, -0.527, 13.962], [-3.13, 3.258, 13.995], [-5.947, 0.558, 13.987], [-8.75, -2.167, 13.986], [-11.553, -4.872, 13.976], [-4.065, 7.03, 13.998], [-6.867, 4.332, 13.995], [-9.695, 1.612, 13.978], [-0.321, 5.94, 13.989], [-5.005, 10.836, 13.979], [-7.792, 8.12, 13.987], [-10.613, 5.409, 13.962], [-1.26, 9.733, 13.965], [0.0, 0.0, 10.774], [-0.938, 3.79, 10.774], [-3.751, 1.083, 10.774], [-6.565, -1.624, 10.774], [-9.378, -4.332, 10.774], [-1.876, 7.58, 10.774], [-4.689, 4.873, 10.774], [-7.502, 2.166, 10.774], [-10.316, -0.541, 10.774], [-2.813, 11.37, 10.774], [-5.627, 8.663, 10.774], [-8.44, 5.956, 10.774], [-11.254, 3.249, 10.774], [-1.563, 1.624, 8.969], [-2.501, 5.414, 8.969], [-5.314, 2.707, 8.969], [-8.128, 0.0, 8.969], [-10.941, -2.707, 8.969], [-3.439, 9.205, 8.969], [-6.252, 6.497, 8.969], [-9.066, 3.79, 8.969], [-11.879, 1.083, 8.969], [-4.376, -1.083, 8.969], [-7.19, -3.79, 8.969], [-10.003, 7.58, 8.969], [-0.625, 11.912, 8.969], [-2.188, -0.541, 7.155], [-3.126, 3.249, 7.155], [-5.94, 0.541, 7.155], [-8.753, -2.166, 7.155], [-11.566, -4.873, 7.155], [-4.064, 7.039, 7.155], [-6.877, 4.332, 7.155], [-9.691, 1.624, 7.155], [-0.313, 5.956, 7.155], [-5.002, 10.829, 7.155], [-7.815, 8.122, 7.155], [-10.628, 5.414, 7.155], [-1.25, 9.746, 7.155]]}}], "run_times": ["starting structure from the learned potential PET-MAD, 2 runs (10 to 126 atoms): 23 to 59 s each on 16 vCPUs (AMD EPYC, Intel Xeon).", "r²SCAN+rVV10 relaxation in our DFT code (10 atoms): 55 s on 16 vCPUs (AMD EPYC).", "r²SCAN+rVV10 single point in our DFT code (10 atoms): 38 s on 16 vCPUs (AMD EPYC).", "r²SCAN+rVV10 single points on the whole and its two parts in our DFT code (10 atoms): 55 s on 16 vCPUs (Intel Xeon).", "r²SCAN+rVV10 relaxation in our DFT code (126 atoms): 1,228 s on 60 vCPUs (Intel Xeon).", "r²SCAN+rVV10 single point in our DFT code (126 atoms): 288 s on 60 vCPUs (AMD EPYC).", "r²SCAN+rVV10 single points on the whole and its two parts in our DFT code (126 atoms): 239 s on 60 vCPUs (AMD EPYC)."]}